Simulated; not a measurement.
{"formula": "Fe3IrP2", "space_group": "Pmc2_1", "property": "Mössbauer parameters", "of": {"nucleus": "193Ir"}, "method": {"name": "r²SCAN", "program": "dft", "known_error": "These runs use the DFT code's usual PAW data, as the ground state did."}, "notes": ["The hyperfine field rests on the calculated magnetic order, leaves out its orbital and dipolar parts, which can be as large, and isn't given as a value. It has hardly been tested at this nucleus, and may be several times off.", "Spin–orbit coupling is left out, which can move the gradients at and beside Ir. In our tests it moved some heavy elements' by next to nothing, and Bi's in Bi₂Se₃ by over half.", "The gradients are those of the magnetic state, whose order, uneven filling of the orbitals or slight distortion can give a site a gradient or an asymmetry that the structure's symmetry forbids.", "The remaining notes are on the crystal's structure and ground state.", "r²SCAN puts the magnetic metals Cr, Fe and Co too low in energy beside many of their compounds, so one that has been made can seem unstable, most of all where that element is among its competing phases.", "r²SCAN can give a metal moments that are too large, or that the real one lacks, and can choose the wrong order."], "values": {"sites": {"Ir": {"isomer_shift_mm_per_s": -1.08, "quadrupole_splitting_mm_per_s": 2.0, "Vzz_1e21_V_per_m2": 12.8, "asymmetry": 0.25, "Vzz_axis": "at 68° to its shortest bond (to P)", "contact_hyperfine_field_T": null}}}, "structure": {"cell": {"a": 3.683, "b": 6.557, "c": 5.72}, "sites": [["Fe", "2a", 0, 0.0806, 0], ["Fe", "2a", 0, 0.3178, 0.3916], ["Fe", "2b", 0.5, 0.1851, 0.674], ["Ir", "2b", 0.5, 0.4096, 0.0576], ["P", "2a", 0, 0.3608, 0.772], ["P", "2b", 0.5, 0.122, 0.2986]], "relaxed_in": "r²SCAN", "starting_structure": "a calculated one, made by putting other elements into a structure from the Materials Project or the Crystallography Open Database and relaxing it with the learned potential PET-OMat"}, "ground_state": {"method": "r²SCAN", "program": "dft", "energy_above_hull_meV_per_atom": 129, "magnetic_order": "antiferromagnetic"}, "notes_on_the_results": {"notes": ["The parameters are for atoms at rest. Velocities are for the γ ray of 73 keV. The splitting has the sign of eQVzz, for the ground level's tabulated quadrupole moment Q of +751 mb (Stone, IAEA, INDC(NDS)-0833, 2021).", "At Ir the calculation gives a contact hyperfine field of zero.", "By Löwdin's projections in the DFT code, Ir's d orbitals hold 8.12 electrons, and dxy + dx²−y² − (dxz + dyz)/2 − dz² is +0.07, with z along the axis of Vzz. These counts move charge from anions to cations, so they compare only between sites with like neighbours, and to about 0.03 electron. A positive imbalance makes Vzz more positive, but uneven p orbitals, which aren't counted, often outweigh it.", "The isomer shift is against Ir metal, from the density at the nucleus by a straight line that is fitted to the measured shifts of 7 sites. So few sites make the known error itself unsure, and five of them are complex ions, which we calculated in salts of our own choice."]}, "run_times": {"this_property": ["r²SCAN single point with electric field gradients (24 atoms, 720 k-points, spin-polarised): 5.0 min on 16 vCPUs (Intel Xeon).", "r²SCAN single point with electric field gradients on a coarser k-mesh as a check (24 atoms, 320 k-points, spin-polarised): 1.8 min on 16 vCPUs (Intel Xeon).", "r²SCAN single point (24 atoms, 336 k-points, spin-polarised): 1.8 min on 16 vCPUs (AMD EPYC).", "Together these used 2.3 vCPU-hours."]}}